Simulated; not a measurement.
{"series": "Co adatoms on faces of Ta", "what_changes": "the face", "about": "These values are gathered from the members' own records, and the series may have further members that aren't given here. A pair of members is compared in the methods that have both. The methods disagree on it if two put it in opposite orders, each by more than any stated margin, and it's otherwise too close to tell if one is within that margin. Signs are counted likewise. A percentage is null where the mean size is within the margin. Agreement between methods doesn't show that they're right.", "quantities": [{"quantity": "barrier for hopping, in the easiest direction, in eV", "methods_and_checks": ["Plane-wave PAW in the DFT code. Sites and paths were searched on a learned potential that was corrected to each member's first method, and were converged in every semilocal one, while any hybrid's values are single points. A barrier for hopping is the highest saddle on the lowest route that was found from the adatom's lowest site to a copy of it, less that site's energy. On flat faces, mostly of metals, r²SCAN+rVV10's barriers have a median error of 26% against 87 measurements, which misses our mark of 20%."], "members": [{"member": "Ta(100)", "r²SCAN+rVV10": 1.206, "PBEsol": 1.301, "RPBE": 1.297}, {"member": "Ta(110)", "note": "Its own record lists a doubt.", "r²SCAN+rVV10": 0.473, "PBEsol": 0.569, "RPBE": 0.515}], "agreement": {"margin": 0.02, "all methods": {"on_each_member's_sign": {"agree": 2, "disagree": 0}, "on_each_pair's_order": {"agree": 1, "disagree": 0}}, "PBEsol against r²SCAN+rVV10": {"on_each_member's_sign": {"agree": 2, "disagree": 0}, "on_each_pair's_order": {"agree": 1, "disagree": 0}, "mean_difference": 0.0955, "mean_absolute_difference_as_percent_of_the_mean_size": 11.4, "mean_absolute_difference_in_changes_between_members_as_percent_of_their_mean_size": 0.1}, "RPBE against r²SCAN+rVV10": {"on_each_member's_sign": {"agree": 2, "disagree": 0}, "on_each_pair's_order": {"agree": 1, "disagree": 0}, "mean_difference": 0.0665, "mean_absolute_difference_as_percent_of_the_mean_size": 7.9, "mean_absolute_difference_in_changes_between_members_as_percent_of_their_mean_size": 6.7}}}, {"quantity": "adsorption energy, in eV", "methods_and_checks": ["Plane-wave PAW in the DFT code. Sites and paths were searched on a learned potential that was corrected to each member's first method, and were converged in every semilocal one, while any hybrid's values are single points. An adsorption energy is from the clean slab and the free atom, and is negative where the atom binds. Against 26 measured adsorption energies of metal atoms, nearly all on metals, r²SCAN+rVV10's median error is 26% (0.53 eV; always guessing the measured median gives 15%), and it binds too strongly in 21. That misses our mark of 10%."], "members": [{"member": "Ta(100)", "r²SCAN+rVV10": -5.033, "PBEsol": -6.159, "RPBE": -4.77}, {"member": "Ta(110)", "note": "Its own record lists a doubt.", "r²SCAN+rVV10": -4.68, "PBEsol": -5.614, "RPBE": -4.39}], "agreement": {"margin": 0.02, "all methods": {"on_each_member's_sign": {"agree": 2, "disagree": 0}, "on_each_pair's_order": {"agree": 1, "disagree": 0}}, "PBEsol against r²SCAN+rVV10": {"on_each_member's_sign": {"agree": 2, "disagree": 0}, "on_each_pair's_order": {"agree": 1, "disagree": 0}, "mean_difference": -1.03, "mean_absolute_difference_as_percent_of_the_mean_size": 21.2, "mean_absolute_difference_in_changes_between_members_as_percent_of_their_mean_size": 54.4}, "RPBE against r²SCAN+rVV10": {"on_each_member's_sign": {"agree": 2, "disagree": 0}, "on_each_pair's_order": {"agree": 1, "disagree": 0}, "mean_difference": 0.277, "mean_absolute_difference_as_percent_of_the_mean_size": 5.7, "mean_absolute_difference_in_changes_between_members_as_percent_of_their_mean_size": 7.6}}}]}